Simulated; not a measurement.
{"series": "Ag in place of Al at the grain boundaries of CuAl2 (θ phase)", "what_changes": "the boundary", "about": "These values are gathered from the members' own records, and the series may have further members that aren't given here. A pair of members is compared in the methods that have both. The methods disagree on it if two put it in opposite orders, each by more than any stated margin, and it's otherwise too close to tell if one is within that margin. Signs are counted likewise. A percentage is null where the mean size is within the margin. Agreement between methods doesn't show that they're right.", "quantities": [{"quantity": "segregation energy, in eV: the guest's lowest form at the boundary less its lowest in the bulk, so negative where it's bound", "methods_and_checks": ["r²SCAN relaxations, from a learned potential's search, with the other methods as single points on those structures, scaled to their own lattices. They're at 0 K, with one guest in a small periodic cell. A guest is kept to its named sort of site, in the bulk too, though it may prefer another. In our tests on 6 cases in conducting compounds, twice the area moved the lowest segregation energy by 0.03 eV on average (3% of the mean size, and at most 0.05 eV), and the change in the work of separation by 0.02 eV on average (2% of the mean size, and at most 0.03 eV). Harder searches on other potentials found a form over 0.05 eV lower, in the bulk or at the boundary, in 1 of 20 random cases, and on the faces in 1 of 20. The wider cells were of NiAl, RuAl and TiN, the searches were in those, ZrN and TaN, and neither had a silicide or an antisite. Too few measurements could be compared to pass or fail our segregation energies in conducting compounds. Against the only one, a loosely measured free energy in NiAl, r²SCAN bound the guest too strongly, by 438% of the measured size."], "members": [{"member": "(101)[010] symmetric tilt boundary", "r²SCAN": -0.26, "PBEsol": -0.22, "RPBE": -0.28}, {"member": "(112)[1-10] symmetric tilt boundary", "r²SCAN": -0.56, "PBEsol": -0.56, "RPBE": -0.54}, {"member": "Σ5 (310)[001] symmetric tilt boundary", "r²SCAN": -0.49, "PBEsol": -0.43, "RPBE": -0.46}, {"member": "(211) twin boundary", "r²SCAN": -0.38, "PBEsol": -0.36, "RPBE": -0.34}], "agreement": {"margin": 0.05, "all methods": {"on_each_member's_sign": {"agree": 4, "disagree": 0}, "on_each_pair's_order": {"agree": 6, "disagree": 0}}, "PBEsol against r²SCAN": {"on_each_member's_sign": {"agree": 4, "disagree": 0}, "on_each_pair's_order": {"agree": 6, "disagree": 0}, "mean_difference": 0.03, "mean_absolute_difference_as_percent_of_the_mean_size": 7.1, "mean_absolute_difference_in_changes_between_members_as_percent_of_their_mean_size": 19.8}, "RPBE against r²SCAN": {"on_each_member's_sign": {"agree": 4, "disagree": 0}, "on_each_pair's_order": {"agree": 6, "disagree": 0}, "mean_difference": 0.0175, "mean_absolute_difference_as_percent_of_the_mean_size": 6.5, "mean_absolute_difference_in_changes_between_members_as_percent_of_their_mean_size": 18.8}}}, {"quantity": "change in the ideal work of separation, in eV for each guest, when the boundary is parted into two free faces, with the guest in its lowest form on or just under either face", "methods_and_checks": ["r²SCAN relaxations, from a learned potential's search, with the other methods as single points on those structures, scaled to their own lattices. They're at 0 K, with one guest in a small periodic cell. A guest is kept to its named sort of site, in the bulk too, though it may prefer another. In our tests on 6 cases in conducting compounds, twice the area moved the lowest segregation energy by 0.03 eV on average (3% of the mean size, and at most 0.05 eV), and the change in the work of separation by 0.02 eV on average (2% of the mean size, and at most 0.03 eV). Harder searches on other potentials found a form over 0.05 eV lower, in the bulk or at the boundary, in 1 of 20 random cases, and on the faces in 1 of 20. The wider cells were of NiAl, RuAl and TiN, the searches were in those, ZrN and TaN, and neither had a silicide or an antisite. Too few measurements could be compared to pass or fail our changes to cohesion in conducting compounds. r²SCAN had the right sign for 0 of 2 guests that mechanical tests find to strengthen NiAl's boundaries, or for 2 of 2 with the guest left where the cut finds it. No other compound was checked."], "members": [{"member": "(101)[010] symmetric tilt boundary", "r²SCAN": 0.13, "PBEsol": 0.08, "RPBE": 0.01}, {"member": "(112)[1-10] symmetric tilt boundary", "note": "Relaxed again without the guest, the host of the lowest form on the faces ends in another form, 0.13 eV below the clean parted cell in r²SCAN. The guest's energies there count from that host. If it takes that form only once the guest has gone, they're too high by as much. So its faces are metastable, and the value of a guest that disturbs them is unsure by up to about 0.7 eV.", "r²SCAN": -0.18, "PBEsol": -0.12, "RPBE": -0.27}, {"member": "Σ5 (310)[001] symmetric tilt boundary", "r²SCAN": -0.04, "PBEsol": -0.07, "RPBE": -0.1}, {"member": "(211) twin boundary", "r²SCAN": -0.27, "PBEsol": -0.23, "RPBE": -0.35}], "agreement": {"margin": 0.05, "all methods": {"on_each_member's_sign": {"agree": 2, "disagree": 0, "too_close_to_tell": 2}, "on_each_pair's_order": {"agree": 5, "disagree": 0, "too_close_to_tell": 1}}, "PBEsol against r²SCAN": {"on_each_member's_sign": {"agree": 3, "disagree": 0, "too_close_to_tell": 1}, "on_each_pair's_order": {"agree": 5, "disagree": 0, "too_close_to_tell": 1}, "mean_difference": 0.005, "mean_absolute_difference_as_percent_of_the_mean_size": 29.0, "mean_absolute_difference_in_changes_between_members_as_percent_of_their_mean_size": 29.9}, "RPBE against r²SCAN": {"on_each_member's_sign": {"agree": 2, "disagree": 0, "too_close_to_tell": 2}, "on_each_pair's_order": {"agree": 6, "disagree": 0}, "mean_difference": -0.0875, "mean_absolute_difference_as_percent_of_the_mean_size": 56.5, "mean_absolute_difference_in_changes_between_members_as_percent_of_their_mean_size": 14.2}}}]}